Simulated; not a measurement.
{"series": "Fluorite oxides with 2 Mn on cation sites and 2 anion vacancies, in a cell of 32 formula units, stress-free", "what_changes": "the host", "about": "These values are gathered from the members' own records, and the series may have further members that aren't given here. A pair of members is compared in the methods that have both. The methods disagree on it if two put it in opposite orders, each by more than any stated margin, and it's otherwise too close to tell if one is within that margin. Signs are counted likewise. A percentage is null where the mean size is within the margin. Agreement between methods doesn't show that they're right.", "quantities": [{"quantity": "the monoclinic (P2₁/c) phase's energy over the polar phase's, in meV per formula unit", "methods_and_checks": ["DFT, from structures that the learned potential PET-MAD proposed. Each semilocal functional has its own relaxations, and any other method is a single point on those of r²SCAN+rVV10. The nearest checks against measurements follow, for r²SCAN+rVV10. The tetragonal phase's energy over the monoclinic's at 0 K, against the heats of that change in hot HfO2 and ZrO2: 28% too high on 2 values (mark 30%); the change is 98% off. This missed our marks. Whether the dopants with which one lab found a high remanent polarisation (Y, La, Sr, Ba, Nd, Sm and Er) favour polar over monoclinic HfO2, at 6.25%, more than those with a low one (Al, Ga, In, Mg, Co and Ni): 42 of 42 pairs go the right way. This met our marks. The order within either group wasn't tested. Which way HfO2's phases move with more Y, Sr, Ba, Mg or Ce, against experiment: 5 of 6 go the right way. This met our marks. The wrong one is Mg's."], "members": [{"member": "Hf0.5Zr0.5O2", "r²SCAN": -52.4, "PBEsol": -52.6, "LDA": -40.9, "HSE06": -64.6}, {"member": "HfO2", "r²SCAN": -57.0, "PBEsol": -55.2, "LDA": -45.6, "HSE06": -67.0}, {"member": "ZrO2", "r²SCAN": -49.7, "PBEsol": -50.9, "LDA": -38.8, "HSE06": -62.8}]}, {"quantity": "the tetragonal (P4₂/nmc) phase's energy over the polar phase's, in meV per formula unit", "methods_and_checks": ["DFT, from structures that the learned potential PET-MAD proposed. Each semilocal functional has its own relaxations, and any other method is a single point on those of r²SCAN+rVV10. The nearest checks against measurements follow, for r²SCAN+rVV10. The tetragonal phase's energy over the monoclinic's at 0 K, against the heats of that change in hot HfO2 and ZrO2: 28% too high on 2 values (mark 30%); the change is 98% off. This missed our marks. Whether the dopants with which one lab found a high remanent polarisation (Y, La, Sr, Ba, Nd, Sm and Er) favour polar over monoclinic HfO2, at 6.25%, more than those with a low one (Al, Ga, In, Mg, Co and Ni): 42 of 42 pairs go the right way. This met our marks. The order within either group wasn't tested. Which way HfO2's phases move with more Y, Sr, Ba, Mg or Ce, against experiment: 5 of 6 go the right way. This met our marks. The wrong one is Mg's."], "members": [{"member": "Hf0.5Zr0.5O2", "r²SCAN": 16.5, "PBEsol": 10.7, "LDA": -1.8, "HSE06": 12.4}, {"member": "HfO2", "note": "Its own record lists a doubt. The cell that is listed as tetragonal is so only on average. It has distorted with the cell's own period, and only 36% of the Hf and Zr that could have eight bonds keep them. An undistorted tetragonal phase would lie higher.", "r²SCAN": 17.8, "PBEsol": 15.0, "HSE06": 11.2}, {"member": "ZrO2", "r²SCAN": -3.9, "PBEsol": -8.4, "LDA": -26.2, "HSE06": -4.2}]}, {"quantity": "the polar phase's gap, in eV", "methods_and_checks": ["DFT, from structures that the learned potential PET-MAD proposed. Each semilocal functional has its own relaxations, and any other method is a single point on those of r²SCAN+rVV10. The gap counts a defect's level. The nearest checks against measurements follow. The HSE06 gap, against a film of Hf0.5Zr0.5O2: 6% too high on 1 value (mark 10%). This met our marks."], "members": [{"member": "Hf0.5Zr0.5O2", "r²SCAN+rVV10": 2.07, "r²SCAN": 2.16, "PBEsol": 1.4, "LDA": 1.06, "HSE06": 3.58}, {"member": "HfO2", "r²SCAN+rVV10": 2.08, "r²SCAN": 2.18, "PBEsol": 1.4, "LDA": 1.05, "HSE06": 3.6}, {"member": "ZrO2", "r²SCAN+rVV10": 2.01, "r²SCAN": 2.08, "PBEsol": 1.34, "LDA": 1.02, "HSE06": 3.5}], "agreement": {"margin": 0.03, "all methods": {"on_each_member's_sign": {"agree": 3, "disagree": 0}, "on_each_pair's_order": {"agree": 1, "disagree": 0, "too_close_to_tell": 2}}, "r²SCAN against r²SCAN+rVV10": {"on_each_member's_sign": {"agree": 3, "disagree": 0}, "on_each_pair's_order": {"agree": 2, "disagree": 0, "too_close_to_tell": 1}, "mean_difference": 0.0867, "mean_absolute_difference_as_percent_of_the_mean_size": 4.2, "mean_absolute_difference_in_changes_between_members_as_percent_of_their_mean_size": 42.9}, "PBEsol against r²SCAN+rVV10": {"on_each_member's_sign": {"agree": 3, "disagree": 0}, "on_each_pair's_order": {"agree": 2, "disagree": 0, "too_close_to_tell": 1}, "mean_difference": -0.673, "mean_absolute_difference_as_percent_of_the_mean_size": 32.8, "mean_absolute_difference_in_changes_between_members_as_percent_of_their_mean_size": 14.3}, "LDA against r²SCAN+rVV10": {"on_each_member's_sign": {"agree": 3, "disagree": 0}, "on_each_pair's_order": {"agree": 1, "disagree": 0, "too_close_to_tell": 2}, "mean_difference": -1.01, "mean_absolute_difference_as_percent_of_the_mean_size": 49.2, "mean_absolute_difference_in_changes_between_members_as_percent_of_their_mean_size": 57.1}, "HSE06 against r²SCAN+rVV10": {"on_each_member's_sign": {"agree": 3, "disagree": 0}, "on_each_pair's_order": {"agree": 2, "disagree": 0, "too_close_to_tell": 1}, "mean_difference": 1.51, "mean_absolute_difference_as_percent_of_the_mean_size": 73.4, "mean_absolute_difference_in_changes_between_members_as_percent_of_their_mean_size": 42.9}}}, {"quantity": "the barrier to uniform reversal by the tetragonal structure, in meV per formula unit", "methods_and_checks": ["DFT, from structures that the learned potential PET-MAD proposed. Each semilocal functional has its own relaxations, and any other method is a single point on those of r²SCAN+rVV10. A barrier is its top over the starting state, so it leaves out the larger climb from any lower structure on the way. Barriers have no measured values. The nearest checks against measurements follow, for r²SCAN+rVV10. The steepest slope of a uniform reversal's energy against its polarisation, on the route where it's least, against the coercive fields along c of (111) HfO2 films with Ce, Y or Zr: 7.7 times as large on 5 values (mark 50%). This missed our marks. Films switch by nuclei and moving walls."], "members": [{"member": "Hf0.5Zr0.5O2", "r²SCAN+rVV10": 43.6, "r²SCAN": 43.8, "PBEsol": 41.6, "LDA": 37.8, "HSE06": 40.3}, {"member": "HfO2", "r²SCAN+rVV10": 60.0, "r²SCAN": 60.0, "PBEsol": 56.4, "LDA": 53.4, "HSE06": 54.0}, {"member": "ZrO2", "note": "Its own record lists a doubt. The free path reaches the same state as the route by the tetragonal structure over a lower top whose rows are also in step, so that band's barrier may be only an upper bound. The rest of the free path needn't be uniform, though.", "r²SCAN": 28.0, "PBEsol": 27.0, "LDA": 22.9, "HSE06": 26.6}]}, {"quantity": "the barrier to uniform reversal across the cation planes, in meV per formula unit", "methods_and_checks": ["DFT, from structures that the learned potential PET-MAD proposed. Each semilocal functional has its own relaxations, and any other method is a single point on those of r²SCAN+rVV10. A barrier is its top over the starting state, so it leaves out the larger climb from any lower structure on the way. Barriers have no measured values. The nearest checks against measurements follow, for r²SCAN+rVV10. The steepest slope of a uniform reversal's energy against its polarisation, on the route where it's least, against the coercive fields along c of (111) HfO2 films with Ce, Y or Zr: 7.7 times as large on 5 values (mark 50%). This missed our marks. Films switch by nuclei and moving walls."], "members": [{"member": "Hf0.5Zr0.5O2", "r²SCAN+rVV10": 138.7, "r²SCAN": 148.2, "PBEsol": 137.6, "LDA": 134.7, "HSE06": 164.4}, {"member": "HfO2", "r²SCAN+rVV10": 151.7, "r²SCAN": 161.6, "PBEsol": 149.7, "LDA": 147.5, "HSE06": 177.1}, {"member": "ZrO2", "r²SCAN+rVV10": 121.4, "r²SCAN": 131.2, "PBEsol": 122.4, "LDA": 119.9, "HSE06": 150.0}], "agreement": {"margin": 2.0, "all methods": {"on_each_member's_sign": {"agree": 3, "disagree": 0}, "on_each_pair's_order": {"agree": 3, "disagree": 0}}, "r²SCAN against r²SCAN+rVV10": {"on_each_member's_sign": {"agree": 3, "disagree": 0}, "on_each_pair's_order": {"agree": 3, "disagree": 0}, "mean_difference": 9.73, "mean_absolute_difference_as_percent_of_the_mean_size": 7.1, "mean_absolute_difference_in_changes_between_members_as_percent_of_their_mean_size": 1.3}, "PBEsol against r²SCAN+rVV10": {"on_each_member's_sign": {"agree": 3, "disagree": 0}, "on_each_pair's_order": {"agree": 3, "disagree": 0}, "mean_difference": -0.7, "mean_absolute_difference_as_percent_of_the_mean_size": 1.0}, "LDA against r²SCAN+rVV10": {"on_each_member's_sign": {"agree": 3, "disagree": 0}, "on_each_pair's_order": {"agree": 3, "disagree": 0}, "mean_difference": -3.23, "mean_absolute_difference_as_percent_of_the_mean_size": 2.4, "mean_absolute_difference_in_changes_between_members_as_percent_of_their_mean_size": 8.9}, "HSE06 against r²SCAN+rVV10": {"on_each_member's_sign": {"agree": 3, "disagree": 0}, "on_each_pair's_order": {"agree": 3, "disagree": 0}, "mean_difference": 26.6, "mean_absolute_difference_as_percent_of_the_mean_size": 19.4, "mean_absolute_difference_in_changes_between_members_as_percent_of_their_mean_size": 10.6}}}, {"quantity": "the barrier on the lowest free path found, in meV per formula unit", "methods_and_checks": ["DFT, from structures that the learned potential PET-MAD proposed. Each semilocal functional has its own relaxations, and any other method is a single point on those of r²SCAN+rVV10. A barrier is its top over the starting state, so it leaves out the larger climb from any lower structure on the way. On a free path the rows of atoms needn't reverse in step, so its barrier depends on the cell's size. The main method is r²SCAN+rVV10. The other methods have only the saddle that is highest in the main one. Barriers have no measured values. The nearest checks against measurements follow, for r²SCAN+rVV10. The steepest slope of a uniform reversal's energy against its polarisation, on the route where it's least, against the coercive fields along c of (111) HfO2 films with Ce, Y or Zr: 7.7 times as large on 5 values (mark 50%). This missed our marks. Films switch by nuclei and moving walls."], "members": [{"member": "Hf0.5Zr0.5O2", "r²SCAN+rVV10": 32.8, "r²SCAN": 37.4, "PBEsol": 34.1, "LDA": 33.3, "HSE06": 41.7}, {"member": "HfO2", "r²SCAN+rVV10": 32.4, "r²SCAN": 37.1, "PBEsol": 33.8, "LDA": 32.8, "HSE06": 41.1}, {"member": "ZrO2", "note": "Its rows are in step at its top.", "r²SCAN+rVV10": 24.6, "r²SCAN": 24.5, "PBEsol": 23.4, "LDA": 19.9, "HSE06": 23.5}], "agreement": {"margin": 2.0, "all methods": {"on_each_member's_sign": {"agree": 3, "disagree": 0}, "on_each_pair's_order": {"agree": 2, "disagree": 0, "too_close_to_tell": 1}}, "r²SCAN against r²SCAN+rVV10": {"on_each_member's_sign": {"agree": 3, "disagree": 0}, "on_each_pair's_order": {"agree": 2, "disagree": 0, "too_close_to_tell": 1}, "mean_difference": 3.07, "mean_absolute_difference_as_percent_of_the_mean_size": 10.5, "mean_absolute_difference_in_changes_between_members_as_percent_of_their_mean_size": 58.5}, "PBEsol against r²SCAN+rVV10": {"on_each_member's_sign": {"agree": 3, "disagree": 0}, "on_each_pair's_order": {"agree": 2, "disagree": 0, "too_close_to_tell": 1}, "mean_difference": 0.5, "mean_absolute_difference_as_percent_of_the_mean_size": 4.3, "mean_absolute_difference_in_changes_between_members_as_percent_of_their_mean_size": 31.7}, "LDA against r²SCAN+rVV10": {"on_each_member's_sign": {"agree": 3, "disagree": 0}, "on_each_pair's_order": {"agree": 2, "disagree": 0, "too_close_to_tell": 1}, "mean_difference": -1.27, "mean_absolute_difference_as_percent_of_the_mean_size": 6.2, "mean_absolute_difference_in_changes_between_members_as_percent_of_their_mean_size": 63.4}, "HSE06 against r²SCAN+rVV10": {"on_each_member's_sign": {"agree": 3, "disagree": 0}, "on_each_pair's_order": {"agree": 2, "disagree": 0, "too_close_to_tell": 1}, "mean_difference": 5.5, "mean_absolute_difference_as_percent_of_the_mean_size": 20.8, "mean_absolute_difference_in_changes_between_members_as_percent_of_their_mean_size": 122.0}}}, {"quantity": "the polarisation that reverses by the tetragonal structure, in μC/cm²", "methods_and_checks": ["DFT, from structures that the learned potential PET-MAD proposed. Each semilocal functional has its own relaxations, and any other method is a single point on those of r²SCAN+rVV10. The nearest checks against measurements follow, for r²SCAN+rVV10. The polarisation by the tetragonal route, against spontaneous ones inferred from Y-doped HfO2 films: 12% off on 3 values (mark 20%). This met our marks. That polarisation, against √3 times the remanent one of (111) HfO2 films with Ce, Y or Zr: 2.1 times as large on 5 values (mark 20%); the changes are 46% off; 2 of 2 go the right way. This missed our marks. A remanent value counts only the part of a film that is polar and switches."], "members": [{"member": "Hf0.5Zr0.5O2", "r²SCAN+rVV10": 45.9, "r²SCAN": 44.2, "PBEsol": 46.5, "LDA": 48.3}, {"member": "HfO2", "r²SCAN+rVV10": 46.5, "r²SCAN": 44.8, "PBEsol": 46.8, "LDA": 49.0}, {"member": "ZrO2", "r²SCAN+rVV10": 45.2, "r²SCAN": 43.4, "PBEsol": 45.9, "LDA": 47.5}], "agreement": {"margin": 0.3, "all methods": {"on_each_member's_sign": {"agree": 3, "disagree": 0}, "on_each_pair's_order": {"agree": 2, "disagree": 0, "too_close_to_tell": 1}}, "r²SCAN against r²SCAN+rVV10": {"on_each_member's_sign": {"agree": 3, "disagree": 0}, "on_each_pair's_order": {"agree": 3, "disagree": 0}, "mean_difference": -1.73, "mean_absolute_difference_as_percent_of_the_mean_size": 3.8, "mean_absolute_difference_in_changes_between_members_as_percent_of_their_mean_size": 7.7}, "PBEsol against r²SCAN+rVV10": {"on_each_member's_sign": {"agree": 3, "disagree": 0}, "on_each_pair's_order": {"agree": 2, "disagree": 0, "too_close_to_tell": 1}, "mean_difference": 0.533, "mean_absolute_difference_as_percent_of_the_mean_size": 1.2, "mean_absolute_difference_in_changes_between_members_as_percent_of_their_mean_size": 30.8}, "LDA against r²SCAN+rVV10": {"on_each_member's_sign": {"agree": 3, "disagree": 0}, "on_each_pair's_order": {"agree": 3, "disagree": 0}, "mean_difference": 2.4, "mean_absolute_difference_as_percent_of_the_mean_size": 5.2}}}, {"quantity": "the polarisation that reverses across the cation planes, in μC/cm²", "methods_and_checks": ["DFT, from structures that the learned potential PET-MAD proposed. Each semilocal functional has its own relaxations, and any other method is a single point on those of r²SCAN+rVV10. The nearest checks against measurements follow, for r²SCAN+rVV10. The polarisation by the tetragonal route, against spontaneous ones inferred from Y-doped HfO2 films: 12% off on 3 values (mark 20%). This met our marks. That polarisation, against √3 times the remanent one of (111) HfO2 films with Ce, Y or Zr: 2.1 times as large on 5 values (mark 20%); the changes are 46% off; 2 of 2 go the right way. This missed our marks. A remanent value counts only the part of a film that is polar and switches."], "members": [{"member": "Hf0.5Zr0.5O2", "r²SCAN+rVV10": 64.2, "r²SCAN": 65.5, "PBEsol": 64.5, "LDA": 64.7}, {"member": "HfO2", "r²SCAN+rVV10": 64.9, "r²SCAN": 66.1, "PBEsol": 65.1, "LDA": 64.9}, {"member": "ZrO2", "r²SCAN+rVV10": 63.8, "r²SCAN": 65.1, "PBEsol": 64.2, "LDA": 64.4}], "agreement": {"margin": 0.3, "all methods": {"on_each_member's_sign": {"agree": 3, "disagree": 0}, "on_each_pair's_order": {"agree": 1, "disagree": 0, "too_close_to_tell": 2}}, "r²SCAN against r²SCAN+rVV10": {"on_each_member's_sign": {"agree": 3, "disagree": 0}, "on_each_pair's_order": {"agree": 3, "disagree": 0}, "mean_difference": 1.27, "mean_absolute_difference_as_percent_of_the_mean_size": 2.0, "mean_absolute_difference_in_changes_between_members_as_percent_of_their_mean_size": 9.1}, "PBEsol against r²SCAN+rVV10": {"on_each_member's_sign": {"agree": 3, "disagree": 0}, "on_each_pair's_order": {"agree": 2, "disagree": 0, "too_close_to_tell": 1}, "mean_difference": 0.3, "mean_absolute_difference_as_percent_of_the_mean_size": 0.5, "mean_absolute_difference_in_changes_between_members_as_percent_of_their_mean_size": 18.2}, "LDA against r²SCAN+rVV10": {"on_each_member's_sign": {"agree": 3, "disagree": 0}, "on_each_pair's_order": {"agree": 1, "disagree": 0, "too_close_to_tell": 2}, "mean_difference": 0.367, "mean_absolute_difference_as_percent_of_the_mean_size": 0.6, "mean_absolute_difference_in_changes_between_members_as_percent_of_their_mean_size": 54.5}}}]}